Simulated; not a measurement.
{"formula": "KAuCl4", "space_group": "P2_1/c", "property": "spin–orbit splittings at the band edges", "method": {"name": "r²SCAN with spin–orbit coupling", "program": "dft", "known_error": "In our tests on 11 semiconductors with no atom heavier than tellurium, r²SCAN's split-off energies were typically 5% under the measured ones (in Carrier and Wei, arXiv:cond-mat/0403409), while its gaps are usually too narrow, and its spin splittings have had only one test against measurement (Sakano et al., arXiv:1205.3005)."}, "notes": ["The bands, and so the gap, were made self-consistent with spin–orbit coupling, with no atom moved.", "The crystal has an inversion, which with time reversal keeps every level twofold, so no band's spins are split.", "The remaining notes are on the crystal's structure and ground state.", "In our tests on compounds of Rh, Ir, Pd, Pt or Au with oxygen or a halogen, the gap in r²SCAN+rVV10 was typically 30 to 50% narrower than HSE06's, which may itself be too wide."], "structure": {"cell": {"a": 8.537, "b": 6.308, "c": 12.076, "beta": 96.08}, "sites": [["K", "4e", 0.2085, 0.0504, 0.6816], ["Au", "2a", 0, 0, 0], ["Au", "2b", 0.5, 0, 0], ["Cl", "4e", 0.0995, 0.5494, 0.6831], ["Cl", "4e", 0.1334, 0.7035, 0.9512], ["Cl", "4e", 0.3275, 0.2415, 0.4287], ["Cl", "4e", 0.4921, 0.6587, 0.3281]], "relaxed_in": "r²SCAN+rVV10", "starting_structure": "a measured one from the Crystallography Open Database"}, "values": {"r²SCAN_gap_without_the_coupling_eV": 1.57, "r²SCAN_gap_with_the_coupling_eV": 1.58, "valence_top_at": "Γ", "conduction_bottom_at": "Γ", "valence_spin_splitting_meV": 0, "valence_spin_splitting_coefficient_α_eV_Å": 0, "conduction_spin_splitting_meV": 0, "conduction_spin_splitting_coefficient_α_eV_Å": 0}, "ground_state": {"method": "r²SCAN+rVV10", "program": "dft", "energy_above_hull_meV_per_atom": 0, "magnetic_order": "none"}, "notes_on_the_results": {"notes": ["Without the coupling, neither edge is a threefold level that lies clear of the other bands, so no split-off energy is given."]}, "run_times": {"this_property": ["r²SCAN single point (24 atoms, 18 k-points): 23 s on 4 vCPUs (AMD EPYC).", "r²SCAN single point (24 atoms, 60 k-points): 12 s on 16 vCPUs (AMD EPYC).", "r²SCAN single point with band energies (24 atoms, 18 k-points, bands at 66 k-points): 20 s on 16 vCPUs (AMD EPYC).", "r²SCAN single point with band energies (24 atoms, 18 k-points, bands at 5 k-points): 23 s on 4 vCPUs (AMD EPYC).", "r²SCAN+SOC single point with band energies (24 atoms, 18 k-points, with a search for the band edges over many further k-points): 33 s on 16 vCPUs (AMD EPYC).", "Together these used 20 vCPU-minutes."]}}